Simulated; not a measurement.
{"formula": "TaFe5Al4", "space_group": "P4/mmm", "property": "magnetocrystalline anisotropy and orbital moments", "method": {"name": "r²SCAN with spin–orbit coupling, in the projected form, by second variation, summed by tetrahedra", "program": "dft", "known_error": "On 20 ferromagnetic metals in our tests, given their measured structures and orders, it had the measured easy direction for 16 and the anisotropy constant within a factor of two for 10, but another order can reverse its sign. r²SCAN has no unique form for spins that can tilt. On 60 random magnets with small cells, in the DFT code but with smearing, older PAW data and coarser k-meshes, the spin–orbit part in its multicollinear form, which we trust less, differed from the projected form's by a median of 21%, and had the other sign for 6. In the projected form, second variation came within 10% of self-consistent runs for 56 of the 58 of those that had both."}, "notes": ["In the calculated order, spins are parallel out to 2.63 Å, and opposed in all of the Fe2–Fe3 pairs at 2.83 Å and in none of the Fe2–Fe2 pairs at 2.97 Å. An element's sites are numbered as they come in the structure. The real crystal's pattern can be another.", "The anisotropy is for 0 K, and includes the dipolar energy. We haven't tested the orbital moments against measurements.", "The remaining notes are on the crystal's structure and ground state.", "r²SCAN puts the magnetic metals Cr, Fe and Co too low in energy beside many of their compounds, so one that has been made can seem unstable, most of all where that element is among its competing phases.", "r²SCAN can give a metal moments that are too large, or that the real one lacks, and can choose the wrong order."], "caution": "Some of these results are doubtful; see the notes after them.", "structure": {"cell": {"a": 3.031, "c": 13.894}, "sites": [["Ta", "1a", 0, 0, 0], ["Fe", "1d", 0.5, 0.5, 0.5], ["Fe", "2h", 0.5, 0.5, 0.107], ["Fe", "2h", 0.5, 0.5, 0.3105], ["Al", "2g", 0, 0, 0.2068], ["Al", "2g", 0, 0, 0.4032]], "relaxed_in": "r²SCAN", "starting_structure": "a calculated one from the Alexandria database"}, "values": {"anisotropy_constant_MJ_per_m3": 0.42, "anisotropy_energy_meV_per_magnetic_atom": 0.067, "easy_axis": "a", "hard_axis": "c", "direction_is_clear_of_the_k_point_error": true, "orbital_moments_μB": {"spins along a": {"Fe1": 0.055, "Fe2": 0.043, "Fe3": 0.067}, "spins along b": {"Fe1": 0.051, "Fe2": 0.04, "Fe3": 0.054}}}, "ground_state": {"method": "r²SCAN", "program": "dft", "energy_above_hull_meV_per_atom": 89, "magnetic_order": "antiferromagnetic"}, "notes_on_the_results": {"notes": ["Spin–orbit coupling is added to the collinear state by second variation. In r²SCAN the spin moments within atomic spheres are Fe1 ±2.11, Fe2 ±1.42, Fe3 ±2.18 μB.", "The easiest direction is a. Spins along b cost 0.067 meV per magnetic atom more, and along c, the hardest, 0.074. The barrier between the first two is K = 0.42 MJ/m³, to within about 0.03 from the k-points and how they are summed. The order has less symmetry than the crystal, and this is for the domain whose spins are reversed by the shortest step along b and kept by that along a.", "In meV per magnetic atom, the energy along b less that along a is made of +0.0365 from spin–orbit coupling in second variation with smearing, −0.0049 from removing the smearing and +0.0357 from the dipolar fields between the atoms (without a sample's shape). Half the change in each element's spin–orbit energy is Ta −0.1511, Fe +0.1997, Al +0.0011. That splits what two elements cause together equally between them, and would add up to the first part if second order were exact.", "Orbital moments are means over a site's atoms, projected on orthogonalised (Löwdin) atomic orbitals, in second variation, and positive where parallel to the atom's spin.", "The elements' parts nearly cancel, so second variation may be far off a self-consistent result.", "The dipolar part is summed over the spin density of the run without spin–orbit coupling. It leaves out each atom's field on itself, taking an atom to be all the points that lie nearest to it. With touching spheres as the atoms, it would be +0.0337 meV per magnetic atom, in place of +0.0357.", "In its projected form, r²SCAN sees the spin density only along the direction that is being tested, so a tilt of the spins away from that direction has no exchange field.", "The finest k-mesh has 1,728 points. The directions' energies are summed on it by tetrahedra, which have no smearing but converge more slowly with the k-mesh. The density, the spin and orbital moments and the elements' shares have a Gaussian smearing of 0.1 eV. The PAW data and the cutoff, of 561 eV, are the defaults of the DFT code.", "The remaining notes are on the crystal's structure and ground state.", "In its magnetic order, a distortion strains the crystal by up to 1.7%, which is averaged out in the structure that is given."]}, "run_times": {"this_property": ["r²SCAN single point (20 atoms, 216 k-points, spin-polarised): 62 s on 8 vCPUs (Intel Xeon).", "NumPy and SciPy, dipolar sum over the spin density: 12 s on 8 vCPUs (Intel Xeon).", "r²SCAN single point with force-theorem magnetic anisotropy, continued from the converged state (20 atoms, 216 k-points, 1,728-point k-mesh for the non-self-consistent bands, spin-polarised): 10 min on 8 vCPUs (Intel Xeon).", "Together these used 91 vCPU-minutes."]}}